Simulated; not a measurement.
{"formula": "FeSi2", "space_group": "Cmce", "property": "sound speeds, the Debye temperature, and rough estimates of the thermal conductivity", "method": {"name": "Christoffel's equation for sound, starting from the crystal as relaxed in rVV10", "program": "VASP 6.6.1", "run_in": "rVV10", "by_quantity": ["Debye temperature, longitudinal speed of sound, transverse speed of sound: rVV10, from the elastic constants"], "in_general": "The elastic constants, from strained cells in the ground state's own method, give the speeds and the Debye temperature. Cahill's model gives the conductivity of a glass, and Slack's formula a rough one for the crystal, with no scattering calculated and the anharmonicity guessed from Poisson's ratio. In our test on 51 measured crystals, with r²SCAN's elastic constants, Slack's was typically off by a factor of 2.6, either way. The ground state's own program gives the stresses. Our own scripts fit the elastic constants to them, and apply the published formulas."}, "structure": {"cell": {"a": 9.931, "b": 7.803, "c": 7.859}, "sites": [["Fe", "8d", 0.2166, 0, 0], ["Fe", "8f", 0, 0.1926, 0.1876], ["Si", "16g", 0.1266, 0.0448, 0.7271], ["Si", "16g", 0.1279, 0.2262, 0.4506]], "relaxed_in": "rVV10", "starting_structure": "a measured one from the Crystallography Open Database"}, "values": {"longitudinal_sound_speed_of_a_polycrystal_in_km/s": 8.31, "shear_sound_speed_of_a_polycrystal_in_km/s": 5.04, "Debye_mean_of_the_sound_speeds_in_km/s": 5.57, "highest_sound_speed_in_any_direction_in_km/s": 8.56, "lowest_sound_speed_in_any_direction_in_km/s": 4.92, "acoustic_impedance_of_a_polycrystal_in_MRayl": 40.6, "Debye_temperature_from_the_elastic_constants_in_K": 711, "least_lattice_thermal_conductivity_at_300_K_by_Cahill's_model_in_W/(m_K)": 1.4, "lattice_thermal_conductivity_at_300_K_by_Slack's_formula_in_W/(m_K)": 23.7}, "notes_on_the_results": {"notes": ["Sound, from the elastic constants by VASP's rVV10: in a polycrystal 8.31 km/s lengthwise and 5.04 in shear, from a bulk modulus of 172 GPa, a shear modulus of 124 GPa and a density of 4.89 g/cm³. Its acoustic impedance is 40.6 MRayl.", "The three waves' speeds in km/s are 8.00, 5.04 and 4.92 along a; 8.56, 5.09 and 5.04 along b; 8.50, 5.09 and 4.92 along c. Over all directions they range from 4.92 to 8.56.", "Debye temperature: 711 K, from a mean speed of 5.57 km/s, which is over the single crystal's directions and weights the slowest waves most.", "Cahill's model gives 1.40 W/(m K) at 300 K for the conductivity that its lattice would have as a glass, which is roughly the least that it could have.", "Slack's formula gives 24 W/(m K) at 300 K, for 24 atoms in the primitive cell and a Grüneisen parameter of 1.32, which is only guessed from Poisson's ratio, 0.21. No scattering of phonons was calculated."]}, "run_times": {"this_calculation": ["The learned potential PET-OMat, finite-difference Hessian to precondition DFT's relaxation, 6 runs (24 atoms): 12 to 13 s each on 4 vCPUs (AMD EPYC), summing to 76 s.", "VASP, rVV10 relaxation in a fixed cell for the elastic constants, 6 runs (24 atoms, 192 k-points): from 9.3 min (3 steps) to 44 min (11 steps) on 32 vCPUs, summing to 2.0 h.", "Together these used 65 vCPU-hours."]}}